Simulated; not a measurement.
{"material": "amorphous Zr₀.₉P₀.₁O₂.₀₅ on Ge", "family": "amorphous insulators on silicon, germanium and other cubic channels", "design": {"channel": "Ge", "host": "Zr", "guest": "P", "share": 0.1, "nitrogen": 0}, "what": "one periodic stack of amorphous Zr₀.₉P₀.₁O₂.₀₅ and Ge(001), with two interfaces", "formula": "Zr36Ge88O98P4", "method": "A stack is periodic, with two abrupt interfaces on Ge(001), and has no native oxide, interlayer, hydrogen or fixed charge. The insulator has just enough extra anions to take the electrons of the faces' cut bonds. The insulator was melted and quenched between the faces by the learned potential PET-MAD, with every mass set to 25 u, under restraints that keep the channel whole, its back bonds free of anions, the anions apart and the film unpolarised. Then r²SCAN relaxed it for up to about eight steps at one k-point, with the channel's inner planes held, and lined up the two sides by the potentials at their atoms. The insulator's edges are medians over 6 cells of the glass alone, which PET-MAD quenched and r²SCAN relaxed. They are from PBE0 with 1/ε∞ of exact exchange, in one snapshot of PET-MAD's zero-point and 300 K vibrations. The channel's edges are HSE06's at r²SCAN's lattice, with the valence edge raised as spin–orbit coupling raises r²SCAN's. The code is our DFT code, but for the channel's lattice and spin–orbit shift and the glass's ε∞, which are VASP's.", "check_against_measurements": {"summary": "This method failed its check, against internal photoemission from one group on 12 channels and photoemission from seven groups on silicon. Between channels, a change in the insulator's conduction edge over the channel's valence edge was 0.68 eV off (root mean square), where 0.5 was allowed and predicting no change gives 0.70. A change of insulator was 0.69 eV off for electrons, against 0.64, and 0.87 for holes, against 0.92. Without silica, both were about twice as far off as predicting no change. Against internal photoemission, the conduction edges of insulators other than silica lay 0.5 eV too low on silicon, on average, and 0.5 eV too high on germanium. Barriers for holes were 0.7 eV too high on average, and Al₂O₃'s and HfO₂'s on silicon 0.9 to 2.3 eV too high. Nine of the alloy channels weren't compared, SiGe among them. The channel's gap, which the barrier for electrons subtracts, is unchecked, as are the density, the permittivity and the bonds.", "properties": {}}, "caveats": ["The potential feels no long-range field, and it sets where the ions near the interface end up, and so the interface's dipole. Melting eight pairs again in r²SCAN moved their mean barriers by up to 0.7 eV, and the standard errors leave that out.", "A stack has a gap if r²SCAN gives it over 0.3 eV at its one k-point. The others are averaged in, and the mean is unsound if they are the majority.", "By our own rule, a cell is partly crystallised if its cations' strongest Bragg peak is over half a perfect crystal's. Glassy ones have 0.15 to 0.4 of it, and some lie between.", "The hybrid's gaps of these glasses can miss those of real films by about 2 eV either way. Silica's is 9.9 eV against a measured 8.9 (Afanas'ev and Stesmans, 2000)."], "this_stack": {"electron_barrier_ev": 2.343, "hole_barrier_ev": 2.835, "r2scan_gap_at_one_k_point_ev": 0.862}, "mean_of_all_stacks": {"electron_barrier_ev": 2.215, "hole_barrier_ev": 2.963, "percent_with_a_gap": 100.0}, "partly_crystallised": false, "strongest_bragg_peak_of_the_cations": 0.269, "mean_atom_of_the_channel_faces": {"bonds_to_insulator_anions": 2.0, "bonds_to_insulator_cations": 0.0, "bonds_along_the_face": 0.0, "share_with_under_four_bonds": 0.0}, "largest_force_left_ev_angstrom": 0.119, "quench_ps": 13.8, "structure_from_learned_potential": {"lattice_angstrom": [[11.361, 0.0, 0.0], [0.0, 11.361, 0.0], [0.0, 0.0, 30.563]], "sites_fractional": [["Ge", 0.9891, 0.967, 0.4679], ["Ge", 0.2833, 0.2583, 0.4653], ["Ge", 0.9686, 0.4877, 0.4692], ["Ge", 0.2927, 0.7882, 0.4708], ["Ge", 0.4875, 0.0048, 0.4437], ["Ge", 0.7708, 0.2628, 0.4708], ["Ge", 0.4939, 0.4876, 0.466], ["Ge", 0.7595, 0.7668, 0.4725], ["Ge", 0.1264, 0.3786, 0.4269], ["Ge", 0.3629, 0.1364, 0.4059], ["Ge", 0.1314, 0.8661, 0.4214], ["Ge", 0.3768, 0.6303, 0.4225], ["Ge", 0.6321, 0.3716, 0.4206], ["Ge", 0.8818, 0.12, 0.4237], ["Ge", 0.6342, 0.8712, 0.4172], ["Ge", 0.8614, 0.6243, 0.4208], ["Ge", 0.0046, 0.2518, 0.3763], ["Ge", 0.2396, 0.9945, 0.3701], ["Ge", 0.9987, 0.7446, 0.3748], ["Ge", 0.2485, 0.5016, 0.3759], ["Ge", 0.5062, 0.2564, 0.37], ["Ge", 0.7556, 0.0026, 0.3731], ["Ge", 0.5032, 0.7478, 0.3728], ["Ge", 0.7482, 0.4996, 0.3722], ["Ge", 0.125, 0.125, 0.3253], ["Ge", 0.375, 0.375, 0.3253], ["Ge", 0.125, 0.625, 0.3253], ["Ge", 0.375, 0.875, 0.3253], ["Ge", 0.625, 0.125, 0.3253], ["Ge", 0.875, 0.375, 0.3253], ["Ge", 0.625, 0.625, 0.3253], ["Ge", 0.875, 0.875, 0.3253], ["Ge", 0.0, 0.0, 0.2788], ["Ge", 0.25, 0.25, 0.2788], ["Ge", 0.0, 0.5, 0.2788], ["Ge", 0.25, 0.75, 0.2788], ["Ge", 0.5, 0.0, 0.2788], ["Ge", 0.75, 0.25, 0.2788], ["Ge", 0.5, 0.5, 0.2788], ["Ge", 0.75, 0.75, 0.2788], ["Ge", 0.125, 0.375, 0.2323], ["Ge", 0.375, 0.125, 0.2323], ["Ge", 0.125, 0.875, 0.2323], ["Ge", 0.375, 0.625, 0.2323], ["Ge", 0.625, 0.375, 0.2323], ["Ge", 0.875, 0.125, 0.2323], ["Ge", 0.625, 0.875, 0.2323], ["Ge", 0.875, 0.625, 0.2323], ["Ge", 0.0, 0.25, 0.1859], ["Ge", 0.25, 0.0, 0.1859], ["Ge", 0.0, 0.75, 0.1859], ["Ge", 0.25, 0.5, 0.1859], ["Ge", 0.5, 0.25, 0.1859], ["Ge", 0.75, 0.0, 0.1859], ["Ge", 0.5, 0.75, 0.1859], ["Ge", 0.75, 0.5, 0.1859], ["Ge", 0.125, 0.125, 0.1394], ["Ge", 0.375, 0.375, 0.1394], ["Ge", 0.125, 0.625, 0.1394], ["Ge", 0.375, 0.875, 0.1394], ["Ge", 0.625, 0.125, 0.1394], ["Ge", 0.875, 0.375, 0.1394], ["Ge", 0.625, 0.625, 0.1394], ["Ge", 0.875, 0.875, 0.1394], ["Ge", 0.0006, 0.9992, 0.0908], ["Ge", 0.2535, 0.2487, 0.0947], ["Ge", 0.9939, 0.5021, 0.0921], ["Ge", 0.2594, 0.7489, 0.0923], ["Ge", 0.4962, 0.9999, 0.091], ["Ge", 0.7529, 0.2521, 0.0899], ["Ge", 0.5049, 0.4981, 0.0892], ["Ge", 0.7526, 0.7506, 0.0921], ["Ge", 0.118, 0.3634, 0.0518], ["Ge", 0.3745, 0.1334, 0.0448], ["Ge", 0.1444, 0.8843, 0.047], ["Ge", 0.388, 0.6334, 0.0422], ["Ge", 0.6372, 0.3807, 0.0394], ["Ge", 0.8749, 0.123, 0.0427], ["Ge", 0.6254, 0.8724, 0.0466], ["Ge", 0.8751, 0.6298, 0.0424], ["Ge", 0.0245, 0.2281, 0.9985], ["Ge", 0.24, 0.0296, 0.9943], ["Ge", 0.0385, 0.7377, 0.0048], ["Ge", 0.2302, 0.508, 0.0115], ["Ge", 0.5214, 0.2319, 0.9976], ["Ge", 0.7249, 0.0145, 0.9999], ["Ge", 0.5364, 0.7414, 0.9912], ["Ge", 0.7443, 0.5269, 0.989], ["O", 0.7834, 0.8562, 0.8525], ["O", 0.8017, 0.2963, 0.6312], ["Zr", 0.845, 0.244, 0.8063], ["O", 0.7681, 0.7022, 0.6071], ["O", 0.8087, 0.6269, 0.7168], ["Zr", 0.3952, 0.7624, 0.7818], ["O", 0.4899, 0.2149, 0.5744], ["O", 0.2016, 0.4691, 0.8738], ["O", 0.0525, 0.9894, 0.5191], ["O", 0.2687, 0.1669, 0.51], ["Zr", 0.0262, 0.9349, 0.58], ["Zr", 0.2186, 0.6081, 0.9183], ["Zr", 0.6966, 0.8641, 0.5761], ["O", 0.5017, 0.0433, 0.7055], ["O", 0.9946, 0.3265, 0.9566], ["Zr", 0.8727, 0.357, 0.91], ["O", 0.1437, 0.1071, 0.5969], ["Zr", 0.2055, 0.974, 0.7997], ["O", 0.043, 0.8287, 0.9564], ["Zr", 0.3197, 0.004, 0.6954], ["O", 0.2866, 0.32, 0.5788], ["Zr", 0.6117, 0.2602, 0.8941], ["O", 0.2966, 0.9556, 0.8535], ["Zr", 0.541, 0.115, 0.6466], ["Zr", 0.8295, 0.6528, 0.8551], ["Zr", 0.494, 0.5757, 0.8544], ["O", 0.9064, 0.1389, 0.9103], ["Zr", 0.0721, 0.7169, 0.7699], ["O", 0.4378, 0.4106, 0.7269], ["O", 0.2904, 0.7644, 0.5269], ["O", 0.768, 0.502, 0.5639], ["O", 0.6917, 0.9631, 0.7814], ["O", 0.2181, 0.7838, 0.7967], ["Zr", 0.8523, 0.9117, 0.7963], ["O", 0.3945, 0.906, 0.472], ["O", 0.5342, 0.7576, 0.5823], ["O", 0.0894, 0.6842, 0.7077], ["O", 0.9731, 0.8564, 0.6548], ["Zr", 0.6204, 0.5949, 0.5808], ["O", 0.7387, 0.2345, 0.7573], ["O", 0.2, 0.8772, 0.6029], ["O", 0.1303, 0.6165, 0.9826], ["O", 0.9742, 0.0713, 0.638], ["Zr", 0.1209, 0.752, 0.6464], ["O", 0.8678, 0.0739, 0.825], ["O", 0.3591, 0.6645, 0.7229], ["O", 0.0302, 0.7542, 0.581], ["Zr", 0.6504, 0.9472, 0.7216], ["P", 0.3053, 0.5627, 0.6205], ["O", 0.0938, 0.7153, 0.8856], ["O", 0.7536, 0.3152, 0.8557], ["O", 0.5408, 0.1224, 0.4764], ["O", 0.1296, 0.5582, 0.7856], ["O", 0.9925, 0.3208, 0.7808], ["Zr", 0.5363, 0.4333, 0.6742], ["Zr", 0.3367, 0.3608, 0.9062], ["O", 0.8128, 0.4791, 0.7782], ["Zr", 0.3089, 0.1469, 0.5751], ["O", 0.3934, 0.3687, 0.4873], ["Zr", 0.591, 0.0949, 0.5377], ["O", 0.3584, 0.1224, 0.6442], ["O", 0.6091, 0.1096, 0.9815], ["O", 0.3286, 0.6935, 0.6336], ["P", 0.0362, 0.1753, 0.6153], ["O", 0.9727, 0.4467, 0.5936], ["O", 0.4842, 0.3765, 0.8659], ["O", 0.3443, 0.9392, 0.7583], ["O", 0.8458, 0.8912, 0.722], ["O", 0.9116, 0.7265, 0.8008], ["O", 0.667, 0.6002, 0.8548], ["O", 0.7336, 0.7164, 0.5265], ["O", 0.1612, 0.4166, 0.7041], ["O", 0.4117, 0.8871, 0.6521], ["O", 0.1213, 0.1208, 0.9719], ["O", 0.9702, 0.2135, 0.5743], ["O", 0.3196, 0.996, 0.9476], ["O", 0.4534, 0.7569, 0.8459], ["O", 0.699, 0.4368, 0.7075], ["O", 0.5181, 0.8202, 0.9431], ["Zr", 0.0354, 0.4623, 0.6567], ["O", 0.2853, 0.7618, 0.9295], ["O", 0.23, 0.231, 0.8961], ["Zr", 0.4334, 0.3856, 0.5583], ["O", 0.9491, 0.1561, 0.7183], ["O", 0.5578, 0.4342, 0.6019], ["O", 0.3899, 0.5614, 0.9056], ["O", 0.9571, 0.6246, 0.6442], ["O", 0.1693, 0.5623, 0.6249], ["O", 0.716, 0.0774, 0.6802], ["O", 0.7764, 0.9484, 0.9525], ["P", 0.8066, 0.4955, 0.73], ["O", 0.0381, 0.9167, 0.7684], ["Zr", 0.8352, 0.3374, 0.5724], ["O", 0.3597, 0.4763, 0.6519], ["Zr", 0.0786, 0.1396, 0.8863], ["O", 0.9927, 0.5743, 0.5151], ["O", 0.8557, 0.9253, 0.5789], ["O", 0.9368, 0.5077, 0.8601], ["Zr", 0.9181, 0.6153, 0.5738], ["O", 0.4689, 0.2749, 0.9443], ["O", 0.6634, 0.826, 0.6683], ["Zr", 0.1106, 0.2666, 0.7373], ["O", 0.3976, 0.5731, 0.7988], ["O", 0.0071, 0.9246, 0.8851], ["O", 0.17, 0.9033, 0.6868], ["O", 0.8869, 0.8541, 0.4794], ["O", 0.9092, 0.4287, 0.7044], ["O", 0.182, 0.1024, 0.7278], ["O", 0.5932, 0.2677, 0.6675], ["Zr", 0.0103, 0.9868, 0.7043], ["Zr", 0.3841, 0.878, 0.904], ["Zr", 0.0805, 0.4287, 0.8281], ["Zr", 0.2986, 0.4889, 0.7488], ["O", 0.3502, 0.5492, 0.5741], ["O", 0.8912, 0.739, 0.9098], ["O", 0.4135, 0.9993, 0.5598], ["O", 0.5392, 0.5196, 0.5206], ["O", 0.2622, 0.449, 0.9593], ["O", 0.8802, 0.3659, 0.4922], ["O", 0.0014, 0.2908, 0.8634], ["O", 0.0669, 0.2735, 0.6476], ["O", 0.1164, 0.1084, 0.8247], ["O", 0.6276, 0.623, 0.9739], ["Zr", 0.7943, 0.0092, 0.8915], ["O", 0.6429, 0.0941, 0.8814], ["O", 0.6284, 0.0233, 0.5995], ["O", 0.5731, 0.6043, 0.6528], ["O", 0.2201, 0.3459, 0.7822], ["O", 0.7244, 0.2281, 0.5268], ["O", 0.7209, 0.303, 0.9395], ["O", 0.657, 0.9419, 0.5197], ["P", 0.0092, 0.8038, 0.9077], ["Zr", 0.4838, 0.7415, 0.6791], ["Zr", 0.3644, 0.8401, 0.5804], ["O", 0.5344, 0.8033, 0.7391], ["Zr", 0.7816, 0.2322, 0.6942], ["Zr", 0.8293, 0.7531, 0.6708], ["O", 0.8223, 0.5118, 0.94]]}, "structure_after_r2scan": {"lattice_angstrom": [[11.361, 0.0, 0.0], [0.0, 11.361, 0.0], [0.0, 0.0, 30.563]], "sites_fractional": [["Ge", 0.9838, 0.979, 0.4658], ["Ge", 0.2721, 0.2588, 0.4629], ["Ge", 0.962, 0.4915, 0.4694], ["Ge", 0.282, 0.7896, 0.4701], ["Ge", 0.4778, 0.0035, 0.4472], ["Ge", 0.7643, 0.2721, 0.4694], ["Ge", 0.48, 0.489, 0.466], ["Ge", 0.7648, 0.769, 0.4674], ["Ge", 0.1203, 0.3822, 0.4267], ["Ge", 0.3594, 0.1334, 0.4062], ["Ge", 0.1271, 0.8741, 0.4213], ["Ge", 0.3708, 0.6338, 0.4222], ["Ge", 0.6224, 0.3756, 0.4213], ["Ge", 0.8748, 0.1273, 0.4231], ["Ge", 0.6293, 0.8782, 0.4188], ["Ge", 0.8629, 0.6235, 0.4186], ["Ge", 0.0023, 0.2536, 0.3754], ["Ge", 0.2387, 0.9936, 0.3687], ["Ge", 0.9996, 0.7471, 0.3737], ["Ge", 0.2467, 0.5017, 0.3751], ["Ge", 0.5031, 0.254, 0.3699], ["Ge", 0.7531, 0.0031, 0.3726], ["Ge", 0.5029, 0.7501, 0.373], ["Ge", 0.7451, 0.4981, 0.3715], ["Ge", 0.125, 0.125, 0.3253], ["Ge", 0.375, 0.375, 0.3253], ["Ge", 0.125, 0.625, 0.3253], ["Ge", 0.375, 0.875, 0.3253], ["Ge", 0.625, 0.125, 0.3253], ["Ge", 0.875, 0.375, 0.3253], ["Ge", 0.625, 0.625, 0.3253], ["Ge", 0.875, 0.875, 0.3253], ["Ge", 0.0, 0.0, 0.2788], ["Ge", 0.25, 0.25, 0.2788], ["Ge", 0.0, 0.5, 0.2788], ["Ge", 0.25, 0.75, 0.2788], ["Ge", 0.5, 0.0, 0.2788], ["Ge", 0.75, 0.25, 0.2788], ["Ge", 0.5, 0.5, 0.2788], ["Ge", 0.75, 0.75, 0.2788], ["Ge", 0.125, 0.375, 0.2323], ["Ge", 0.375, 0.125, 0.2323], ["Ge", 0.125, 0.875, 0.2323], ["Ge", 0.375, 0.625, 0.2323], ["Ge", 0.625, 0.375, 0.2323], ["Ge", 0.875, 0.125, 0.2323], ["Ge", 0.625, 0.875, 0.2323], ["Ge", 0.875, 0.625, 0.2323], ["Ge", 0.0, 0.25, 0.1859], ["Ge", 0.25, 0.0, 0.1859], ["Ge", 0.0, 0.75, 0.1859], ["Ge", 0.25, 0.5, 0.1859], ["Ge", 0.5, 0.25, 0.1859], ["Ge", 0.75, 0.0, 0.1859], ["Ge", 0.5, 0.75, 0.1859], ["Ge", 0.75, 0.5, 0.1859], ["Ge", 0.125, 0.125, 0.1394], ["Ge", 0.375, 0.375, 0.1394], ["Ge", 0.125, 0.625, 0.1394], ["Ge", 0.375, 0.875, 0.1394], ["Ge", 0.625, 0.125, 0.1394], ["Ge", 0.875, 0.375, 0.1394], ["Ge", 0.625, 0.625, 0.1394], ["Ge", 0.875, 0.875, 0.1394], ["Ge", 0.0029, 0.9961, 0.0903], ["Ge", 0.254, 0.2453, 0.0938], ["Ge", 0.9962, 0.4992, 0.0937], ["Ge", 0.2579, 0.7489, 0.0916], ["Ge", 0.4967, 0.9977, 0.0917], ["Ge", 0.7549, 0.2479, 0.0906], ["Ge", 0.5054, 0.496, 0.0904], ["Ge", 0.7532, 0.7501, 0.0937], ["Ge", 0.116, 0.361, 0.0512], ["Ge", 0.3731, 0.1242, 0.0434], ["Ge", 0.1394, 0.8768, 0.0435], ["Ge", 0.3868, 0.6282, 0.043], ["Ge", 0.637, 0.3753, 0.0414], ["Ge", 0.8735, 0.1165, 0.042], ["Ge", 0.6246, 0.8685, 0.0478], ["Ge", 0.8766, 0.6269, 0.0462], ["Ge", 0.0209, 0.225, 0.9986], ["Ge", 0.2407, 0.0175, 0.9918], ["Ge", 0.0326, 0.7253, 0.0035], ["Ge", 0.2313, 0.5026, 0.0129], ["Ge", 0.5256, 0.2243, 0.0004], ["Ge", 0.7252, 0.0032, 0.9992], ["Ge", 0.5381, 0.7311, 0.9942], ["Ge", 0.748, 0.5221, 0.9959], ["O", 0.763, 0.8258, 0.8447], ["O", 0.7655, 0.3061, 0.6331], ["Zr", 0.8278, 0.222, 0.8046], ["O", 0.7245, 0.7169, 0.6056], ["O", 0.769, 0.6371, 0.7101], ["Zr", 0.3724, 0.7545, 0.7929], ["O", 0.4627, 0.219, 0.573], ["O", 0.1909, 0.4448, 0.8734], ["O", 0.0302, 0.0082, 0.5193], ["O", 0.2452, 0.1761, 0.5092], ["Zr", 0.992, 0.9507, 0.5787], ["Zr", 0.2113, 0.5827, 0.9177], ["Zr", 0.6656, 0.8704, 0.5679], ["O", 0.4616, 0.0464, 0.7052], ["O", 0.9968, 0.2945, 0.948], ["Zr", 0.8655, 0.3684, 0.9073], ["O", 0.1116, 0.1274, 0.5989], ["Zr", 0.1781, 0.9566, 0.806], ["O", 0.0066, 0.7944, 0.9521], ["Zr", 0.2779, 0.0107, 0.6929], ["O", 0.2606, 0.3295, 0.5788], ["Zr", 0.6149, 0.239, 0.8959], ["O", 0.3234, 0.9012, 0.8405], ["Zr", 0.5077, 0.1135, 0.6459], ["Zr", 0.8066, 0.6335, 0.8396], ["Zr", 0.4827, 0.5415, 0.8504], ["O", 0.9112, 0.0883, 0.9128], ["Zr", 0.0564, 0.7142, 0.7588], ["O", 0.4105, 0.4115, 0.7275], ["O", 0.2611, 0.7662, 0.5259], ["O", 0.7298, 0.5161, 0.5645], ["O", 0.6675, 0.9638, 0.7824], ["O", 0.1926, 0.7734, 0.7937], ["Zr", 0.8305, 0.9002, 0.7912], ["O", 0.3929, 0.8983, 0.4759], ["O", 0.5039, 0.7667, 0.5767], ["O", 0.0649, 0.6522, 0.6974], ["O", 0.9424, 0.8675, 0.6534], ["Zr", 0.5796, 0.6014, 0.5838], ["O", 0.708, 0.2399, 0.76], ["O", 0.1661, 0.8914, 0.6022], ["O", 0.13, 0.6069, 0.9839], ["O", 0.9405, 0.0831, 0.6381], ["Zr", 0.0866, 0.7597, 0.6414], ["O", 0.8562, 0.0541, 0.8236], ["O", 0.3228, 0.6664, 0.7256], ["O", 0.9957, 0.7702, 0.5772], ["Zr", 0.6094, 0.9535, 0.7245], ["P", 0.2745, 0.5696, 0.6208], ["O", 0.0749, 0.6688, 0.8876], ["O", 0.7497, 0.2996, 0.8558], ["O", 0.5092, 0.1314, 0.4793], ["O", 0.105, 0.5585, 0.7831], ["O", 0.9621, 0.3189, 0.7806], ["Zr", 0.5042, 0.4368, 0.6744], ["Zr", 0.3418, 0.3453, 0.9091], ["O", 0.7781, 0.513, 0.777], ["Zr", 0.277, 0.1532, 0.5743], ["O", 0.3783, 0.3704, 0.486], ["Zr", 0.5787, 0.1141, 0.5374], ["O", 0.3284, 0.1285, 0.6422], ["O", 0.6141, 0.1049, 0.9822], ["O", 0.2901, 0.7013, 0.6345], ["P", 0.0007, 0.1902, 0.6167], ["O", 0.934, 0.4636, 0.5939], ["O", 0.4832, 0.3506, 0.8659], ["O", 0.2815, 0.989, 0.7574], ["O", 0.8147, 0.8972, 0.7199], ["O", 0.8997, 0.7199, 0.7885], ["O", 0.6542, 0.5664, 0.8533], ["O", 0.7364, 0.7295, 0.5229], ["O", 0.1291, 0.4266, 0.7006], ["O", 0.379, 0.8904, 0.6521], ["O", 0.1186, 0.1127, 0.975], ["O", 0.9349, 0.2266, 0.5756], ["O", 0.3045, 0.9759, 0.9426], ["O", 0.4566, 0.7244, 0.8512], ["O", 0.6672, 0.442, 0.709], ["O", 0.5086, 0.8069, 0.9464], ["Zr", 0.003, 0.4891, 0.6564], ["O", 0.2753, 0.7408, 0.9233], ["O", 0.2394, 0.2149, 0.9045], ["Zr", 0.4069, 0.3892, 0.5572], ["O", 0.9052, 0.1602, 0.7203], ["O", 0.5269, 0.4347, 0.6036], ["O", 0.3835, 0.5357, 0.9033], ["O", 0.9188, 0.6449, 0.6389], ["O", 0.1392, 0.5648, 0.6172], ["O", 0.6769, 0.0808, 0.6814], ["O", 0.7635, 0.9234, 0.953], ["P", 0.7734, 0.5107, 0.7281], ["O", 0.0167, 0.9187, 0.7658], ["Zr", 0.8023, 0.3537, 0.575], ["O", 0.3226, 0.488, 0.6557], ["Zr", 0.0715, 0.1526, 0.8979], ["O", 0.9714, 0.5819, 0.5151], ["O", 0.8215, 0.9372, 0.579], ["O", 0.9168, 0.4949, 0.8558], ["Zr", 0.8801, 0.6325, 0.5687], ["O", 0.4758, 0.2673, 0.9471], ["O", 0.6199, 0.8269, 0.6753], ["Zr", 0.0665, 0.2758, 0.7284], ["O", 0.3712, 0.567, 0.799], ["O", 0.9848, 0.8713, 0.8769], ["O", 0.1385, 0.8881, 0.6895], ["O", 0.8862, 0.8618, 0.4763], ["O", 0.8793, 0.4446, 0.7058], ["O", 0.1283, 0.1173, 0.708], ["O", 0.5557, 0.2687, 0.6688], ["Zr", 0.9805, 0.9941, 0.7023], ["Zr", 0.385, 0.8519, 0.9021], ["Zr", 0.0696, 0.4184, 0.8249], ["Zr", 0.2666, 0.4933, 0.7427], ["O", 0.3385, 0.5574, 0.5774], ["O", 0.8634, 0.6968, 0.9011], ["O", 0.3743, 0.0036, 0.5611], ["O", 0.5139, 0.5249, 0.5214], ["O", 0.2605, 0.4362, 0.9615], ["O", 0.8662, 0.3771, 0.4922], ["O", 0.9924, 0.2836, 0.864], ["O", 0.0224, 0.2894, 0.6499], ["O", 0.1168, 0.0831, 0.8415], ["O", 0.6319, 0.6147, 0.9774], ["Zr", 0.7969, 0.9734, 0.891], ["O", 0.6515, 0.074, 0.8845], ["O", 0.5957, 0.0242, 0.5969], ["O", 0.532, 0.6123, 0.6536], ["O", 0.1848, 0.3424, 0.7756], ["O", 0.7085, 0.2404, 0.525], ["O", 0.7245, 0.3008, 0.9385], ["O", 0.6353, 0.9598, 0.5143], ["P", 0.9823, 0.7579, 0.9032], ["Zr", 0.4422, 0.7479, 0.6831], ["Zr", 0.3321, 0.8461, 0.5792], ["O", 0.4846, 0.8167, 0.7448], ["Zr", 0.7399, 0.2372, 0.6957], ["Zr", 0.7901, 0.769, 0.6673], ["O", 0.8433, 0.4974, 0.9523]]}, "definitions": "The barrier for holes is the channel's valence edge less the insulator's, and that for electrons is the insulator's conduction edge less the channel's. By our own rule, the glass's valence edge passes over one filled level for every 20 anions, which in oxides usually puts it 0.2 to 0.7 eV under the highest, and with nitrogen can put it further. Its conduction edge passes over up to as many empty levels that are spread over fewer than ten atoms.", "run_times": ["r²SCAN and HSE06 on the channel's crystal in our DFT code (8 atoms): 44 s on 16 vCPUs (Intel Xeon).", "melt, quench and vibrations of the glass with PET-MAD, 6 runs (107 atoms): 3,050 to 3,135 s each on 4 vCPUs (AMD EPYC).", "r²SCAN relaxation of the glass in our DFT code, 6 runs (107 atoms): 244 to 1,217 s each on 16 vCPUs (AMD EPYC, Intel Xeon).", "levels of the glass in our DFT code, once with HSE06 and twice with dielectric-dependent PBE0, 6 runs (107 atoms): 232 to 484 s each on 16 vCPUs (AMD EPYC, Intel Xeon).", "melt and quench of the insulator on the channel with PET-MAD, 10 runs (226 atoms): 833 to 1,445 s each on 16 vCPUs (AMD EPYC).", "r²SCAN relaxation of the stack in our DFT code, 10 runs (226 atoms): 252 to 714 s each on 16 vCPUs (AMD EPYC, Intel Xeon)."]}